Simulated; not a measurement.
{"material": "amorphous Sc₀.₆Ga₀.₄O₁.₅ on GaN", "family": "amorphous insulators on GaN and silicon carbide", "design": {"channel": "GaN", "host": "Sc", "guest": "Ga", "share": 0.4, "nitrogen": 0}, "what": "one periodic stack of amorphous Sc₀.₆Ga₀.₄O₁.₅ and GaN(0001), with two interfaces", "formula": "Ga139Sc29H18N120O81", "method": "Quenched from the melt with the learned potential PET-MAD, and partly relaxed in r²SCAN with the channel's inner planes held. The barriers use this stack's line-up, HSE06 edges for the channel, and dielectric-dependent PBE0 edges for the vibrating glass. The channel is two mirrored halves, whose backs are capped with hydrogen and face each other across a gap.", "check_against_measurements": {"summary": "Barriers for holes were compared with 18 photoemission values from three groups, mostly of simple oxides on GaN. A change of insulator within one group's values was 0.63 eV off, against 1.03 eV for predicting no change, but among the metal oxides alone it was hardly better than predicting no change. Barriers for electrons failed the same check (1.6 eV off, no better than no change), and oxynitrides, the interface's own dipole and the other properties are unchecked.", "properties": {"barrier for holes": {"bar": "missed, with an error in a change of 0.63 eV, where 0.5 was allowed and predicting no change gives 1.03", "least_change_taken_as_resolved": "0.65 eV"}}, "failed": {"barrier for electrons": "an error in a change of 1.63 eV, against a bar of 0.50 and 1.60 for predicting no change"}}, "known_limit": "Against 12 measured cases on GaN and SiC, ten of this method's conduction edges were within about 0.8 eV, as often high as low. MgO's was about 3 eV too low, and that of an oxide of Al and Ti 1.5 eV too high. So a change in the barrier for electrons between insulators was no better than predicting none.", "caveats": ["By our own rule, a cell is partly crystallised if its cations' strongest Bragg peak is over half a perfect crystal's. Glassy ones have 0.15 to 0.4 of it, and some lie between.", "The hybrid's gaps of these glasses can miss those of real films by about 2 eV either way. Silica's is 9.9 eV against a measured 8.9 (Afanas'ev and Stesmans, 2000), and MgO's barriers on GaN are 2.3 eV for holes and 0.1 for electrons, against a measured 1.2 and 2.8 (Supardan and colleagues, 2019)."], "quench_ps": 13.8, "partly_crystallised": false, "strongest_bragg_peak_of_the_cations": 0.304, "barriers_ev": {"electrons": 1.624, "holes": 0.648}, "r2scan_gap_at_one_k_point_ev": 2.107, "largest_force_left_ev_angstrom": 0.088, "structure_from_learned_potential": {"lattice_angstrom": [[9.567, 5.524, 0.0], [-9.567, 5.524, 0.0], [0.0, 0.0, 45.922]], "sites_fractional": [["Ga", 0.9999, 0.4939, 0.6113], ["Ga", 0.1668, 0.8285, 0.6092], ["Ga", 0.0023, 0.9975, 0.6092], ["Ga", 0.1638, 0.328, 0.6105], ["Ga", 0.3351, 0.664, 0.6117], ["Ga", 0.336, 0.16, 0.6113], ["Ga", 0.5001, 0.4957, 0.6132], ["Ga", 0.6649, 0.8259, 0.6108], ["Ga", 0.5, 0.9939, 0.6107], ["Ga", 0.6667, 0.3287, 0.6117], ["Ga", 0.8302, 0.6597, 0.6112], ["Ga", 0.8335, 0.1616, 0.6092], ["N", 0.167, 0.6608, 0.5973], ["N", 0.3349, 0.9953, 0.5963], ["N", 0.1706, 0.164, 0.5971], ["N", 0.3333, 0.495, 0.5979], ["N", 0.5009, 0.8294, 0.5967], ["N", 0.5001, 0.3301, 0.5979], ["N", 0.6641, 0.6595, 0.5973], ["N", 0.8328, 0.9934, 0.5965], ["N", 0.6655, 0.1621, 0.5971], ["N", 0.833, 0.4952, 0.5972], ["N", 0.9975, 0.8275, 0.5968], ["N", 0.9993, 0.3284, 0.5961], ["Ga", 0.1669, 0.6654, 0.5546], ["Ga", 0.3339, 0.9998, 0.5542], ["Ga", 0.1677, 0.1667, 0.5544], ["Ga", 0.3339, 0.4996, 0.5551], ["Ga", 0.5, 0.8328, 0.5544], ["Ga", 0.5002, 0.3335, 0.5551], ["Ga", 0.6661, 0.6654, 0.5547], ["Ga", 0.8329, 0.9989, 0.5542], ["Ga", 0.6662, 0.1663, 0.5545], ["Ga", 0.8333, 0.4993, 0.5547], ["Ga", 0.9993, 0.8322, 0.5542], ["Ga", 0.0001, 0.3331, 0.5541], ["N", 0.0, 0.5, 0.5405], ["N", 0.1667, 0.8333, 0.5405], ["N", 0.0, 0.0, 0.5405], ["N", 0.1667, 0.3333, 0.5405], ["N", 0.3333, 0.6667, 0.5405], ["N", 0.3333, 0.1667, 0.5405], ["N", 0.5, 0.5, 0.5405], ["N", 0.6667, 0.8333, 0.5405], ["N", 0.5, 0.0, 0.5405], ["N", 0.6667, 0.3333, 0.5405], ["N", 0.8333, 0.6667, 0.5405], ["N", 0.8333, 0.1667, 0.5405], ["Ga", 0.0, 0.5, 0.4979], ["Ga", 0.1667, 0.8333, 0.4979], ["Ga", 0.0, 0.0, 0.4979], ["Ga", 0.1667, 0.3333, 0.4979], ["Ga", 0.3333, 0.6667, 0.4979], ["Ga", 0.3333, 0.1667, 0.4979], ["Ga", 0.5, 0.5, 0.4979], ["Ga", 0.6667, 0.8333, 0.4979], ["Ga", 0.5, 0.0, 0.4979], ["Ga", 0.6667, 0.3333, 0.4979], ["Ga", 0.8333, 0.6667, 0.4979], ["Ga", 0.8333, 0.1667, 0.4979], ["N", 0.1667, 0.6667, 0.4839], ["N", 0.3333, 1.0, 0.4839], ["N", 0.1667, 0.1667, 0.4839], ["N", 0.3333, 0.5, 0.4839], ["N", 0.5, 0.8333, 0.4839], ["N", 0.5, 0.3333, 0.4839], ["N", 0.6667, 0.6667, 0.4839], ["N", 0.8333, 1.0, 0.4839], ["N", 0.6667, 0.1667, 0.4839], ["N", 0.8333, 0.5, 0.4839], ["N", 0.0, 0.8333, 0.4839], ["N", 1.0, 0.3333, 0.4839], ["Ga", 0.1667, 0.6667, 0.4413], ["Ga", 0.3333, 1.0, 0.4413], ["Ga", 0.1667, 0.1667, 0.4413], ["Ga", 0.3333, 0.5, 0.4413], ["Ga", 0.5, 0.8333, 0.4413], ["Ga", 0.5, 0.3333, 0.4413], ["Ga", 0.6667, 0.6667, 0.4413], ["Ga", 0.8333, 1.0, 0.4413], ["Ga", 0.6667, 0.1667, 0.4413], ["Ga", 0.8333, 0.5, 0.4413], ["Ga", 0.0, 0.8333, 0.4413], ["Ga", 1.0, 0.3333, 0.4413], ["N", 0.0, 0.5, 0.4274], ["N", 0.1667, 0.8333, 0.4274], ["N", 0.0, 0.0, 0.4274], ["N", 0.1667, 0.3333, 0.4274], ["N", 0.3333, 0.6667, 0.4274], ["N", 0.3333, 0.1667, 0.4274], ["N", 0.5, 0.5, 0.4274], ["N", 0.6667, 0.8333, 0.4274], ["N", 0.5, 0.0, 0.4274], ["N", 0.6667, 0.3333, 0.4274], ["N", 0.8333, 0.6667, 0.4274], ["N", 0.8333, 0.1667, 0.4274], ["Ga", 0.0, 0.5, 0.3848], ["Ga", 0.1667, 0.8333, 0.3848], ["Ga", 0.0, 0.0, 0.3848], ["Ga", 0.1667, 0.3333, 0.3848], ["Ga", 0.3333, 0.6667, 0.3848], ["Ga", 0.3333, 0.1667, 0.3848], ["Ga", 0.5, 0.5, 0.3848], ["Ga", 0.6667, 0.8333, 0.3848], ["Ga", 0.5, 0.0, 0.3848], ["Ga", 0.6667, 0.3333, 0.3848], ["Ga", 0.8333, 0.6667, 0.3848], ["Ga", 0.8333, 0.1667, 0.3848], ["N", 0.1667, 0.6667, 0.3708], ["N", 0.3333, 1.0, 0.3708], ["N", 0.1667, 0.1667, 0.3708], ["N", 0.3333, 0.5, 0.3708], ["N", 0.5, 0.8333, 0.3708], ["N", 0.5, 0.3333, 0.3708], ["N", 0.6667, 0.6667, 0.3708], ["N", 0.8333, 1.0, 0.3708], ["N", 0.6667, 0.1667, 0.3708], ["N", 0.8333, 0.5, 0.3708], ["N", 0.0, 0.8333, 0.3708], ["N", 1.0, 0.3333, 0.3708], ["H", 0.3333, 1.0, 0.3486], ["H", 0.1667, 0.1667, 0.3486], ["H", 0.3333, 0.5, 0.3486], ["H", 0.5, 0.8333, 0.3486], ["H", 0.6667, 0.6667, 0.3486], ["H", 0.6667, 0.1667, 0.3486], ["H", 0.8333, 0.5, 0.3486], ["H", 0.0, 0.8333, 0.3486], ["H", 1.0, 0.3333, 0.3486], ["Ga", 0.0002, 0.5046, 0.0077], ["Ga", 0.1636, 0.8377, 0.9996], ["Ga", 0.9964, 0.0013, 0.9993], ["Ga", 0.1687, 0.3361, 0.0008], ["Ga", 0.3367, 0.6741, 0.9982], ["Ga", 0.3341, 0.1703, 0.9991], ["Ga", 0.5011, 0.5052, 0.9987], ["Ga", 0.6652, 0.8361, 0.0013], ["Ga", 0.4974, 0.0031, 0.9995], ["Ga", 0.6662, 0.3387, 0.9991], ["Ga", 0.8308, 0.6721, 0.0012], ["Ga", 0.8337, 0.1707, 0.9991], ["N", 0.1688, 0.6715, 0.0134], ["N", 0.3303, 0.0027, 0.0138], ["N", 0.1657, 0.1678, 0.0134], ["N", 0.3341, 0.5061, 0.0129], ["N", 0.4982, 0.8383, 0.0143], ["N", 0.4999, 0.3385, 0.0136], ["N", 0.6629, 0.6681, 0.0147], ["N", 0.8324, 0.005, 0.0142], ["N", 0.6668, 0.171, 0.0126], ["N", 0.8325, 0.5032, 0.0143], ["N", 0.9995, 0.8362, 0.0145], ["N", 0.0012, 0.3368, 0.0138], ["Ga", 0.1695, 0.6695, 0.0571], ["Ga", 0.3333, 0.0009, 0.0563], ["Ga", 0.1667, 0.1658, 0.0562], ["Ga", 0.3344, 0.5015, 0.056], ["Ga", 0.5, 0.8344, 0.0564], ["Ga", 0.4996, 0.3341, 0.0562], ["Ga", 0.6655, 0.6665, 0.0568], ["Ga", 0.8335, 0.0004, 0.0565], ["Ga", 0.6665, 0.1669, 0.0558], ["Ga", 0.8311, 0.5, 0.0575], ["Ga", 0.0003, 0.8341, 0.0566], ["Ga", 0.0, 0.3316, 0.0574], ["N", 0.0, 0.5, 0.0705], ["N", 0.1667, 0.8333, 0.0705], ["N", 0.0, 0.0, 0.0705], ["N", 0.1667, 0.3333, 0.0705], ["N", 0.3333, 0.6667, 0.0705], ["N", 0.3333, 0.1667, 0.0705], ["N", 0.5, 0.5, 0.0705], ["N", 0.6667, 0.8333, 0.0705], ["N", 0.5, 0.0, 0.0705], ["N", 0.6667, 0.3333, 0.0705], ["N", 0.8333, 0.6667, 0.0705], ["N", 0.8333, 0.1667, 0.0705], ["Ga", 0.0, 0.5, 0.1131], ["Ga", 0.1667, 0.8333, 0.1131], ["Ga", 0.0, 0.0, 0.1131], ["Ga", 0.1667, 0.3333, 0.1131], ["Ga", 0.3333, 0.6667, 0.1131], ["Ga", 0.3333, 0.1667, 0.1131], ["Ga", 0.5, 0.5, 0.1131], ["Ga", 0.6667, 0.8333, 0.1131], ["Ga", 0.5, 0.0, 0.1131], ["Ga", 0.6667, 0.3333, 0.1131], ["Ga", 0.8333, 0.6667, 0.1131], ["Ga", 0.8333, 0.1667, 0.1131], ["N", 0.1667, 0.6667, 0.1271], ["N", 0.3333, 1.0, 0.1271], ["N", 0.1667, 0.1667, 0.1271], ["N", 0.3333, 0.5, 0.1271], ["N", 0.5, 0.8333, 0.1271], ["N", 0.5, 0.3333, 0.1271], ["N", 0.6667, 0.6667, 0.1271], ["N", 0.8333, 1.0, 0.1271], ["N", 0.6667, 0.1667, 0.1271], ["N", 0.8333, 0.5, 0.1271], ["N", 0.0, 0.8333, 0.1271], ["N", 1.0, 0.3333, 0.1271], ["Ga", 0.1667, 0.6667, 0.1697], ["Ga", 0.3333, 1.0, 0.1697], ["Ga", 0.1667, 0.1667, 0.1697], ["Ga", 0.3333, 0.5, 0.1697], ["Ga", 0.5, 0.8333, 0.1697], ["Ga", 0.5, 0.3333, 0.1697], ["Ga", 0.6667, 0.6667, 0.1697], ["Ga", 0.8333, 1.0, 0.1697], ["Ga", 0.6667, 0.1667, 0.1697], ["Ga", 0.8333, 0.5, 0.1697], ["Ga", 0.0, 0.8333, 0.1697], ["Ga", 1.0, 0.3333, 0.1697], ["N", 0.0, 0.5, 0.1836], ["N", 0.1667, 0.8333, 0.1836], ["N", 0.0, 0.0, 0.1836], ["N", 0.1667, 0.3333, 0.1836], ["N", 0.3333, 0.6667, 0.1836], ["N", 0.3333, 0.1667, 0.1836], ["N", 0.5, 0.5, 0.1836], ["N", 0.6667, 0.8333, 0.1836], ["N", 0.5, 0.0, 0.1836], ["N", 0.6667, 0.3333, 0.1836], ["N", 0.8333, 0.6667, 0.1836], ["N", 0.8333, 0.1667, 0.1836], ["Ga", 0.0, 0.5, 0.2262], ["Ga", 0.1667, 0.8333, 0.2262], ["Ga", 0.0, 0.0, 0.2262], ["Ga", 0.1667, 0.3333, 0.2262], ["Ga", 0.3333, 0.6667, 0.2262], ["Ga", 0.3333, 0.1667, 0.2262], ["Ga", 0.5, 0.5, 0.2262], ["Ga", 0.6667, 0.8333, 0.2262], ["Ga", 0.5, 0.0, 0.2262], ["Ga", 0.6667, 0.3333, 0.2262], ["Ga", 0.8333, 0.6667, 0.2262], ["Ga", 0.8333, 0.1667, 0.2262], ["N", 0.1667, 0.6667, 0.2402], ["N", 0.3333, 1.0, 0.2402], ["N", 0.1667, 0.1667, 0.2402], ["N", 0.3333, 0.5, 0.2402], ["N", 0.5, 0.8333, 0.2402], ["N", 0.5, 0.3333, 0.2402], ["N", 0.6667, 0.6667, 0.2402], ["N", 0.8333, 1.0, 0.2402], ["N", 0.6667, 0.1667, 0.2402], ["N", 0.8333, 0.5, 0.2402], ["N", 0.0, 0.8333, 0.2402], ["N", 1.0, 0.3333, 0.2402], ["H", 0.3333, 1.0, 0.2624], ["H", 0.1667, 0.1667, 0.2624], ["H", 0.3333, 0.5, 0.2624], ["H", 0.5, 0.8333, 0.2624], ["H", 0.6667, 0.6667, 0.2624], ["H", 0.6667, 0.1667, 0.2624], ["H", 0.8333, 0.5, 0.2624], ["H", 0.0, 0.8333, 0.2624], ["H", 1.0, 0.3333, 0.2624], ["Sc", 0.4922, 0.3153, 0.6797], ["O", 0.4819, 0.6616, 0.6992], ["Sc", 0.5229, 0.193, 0.9358], ["O", 0.728, 0.124, 0.7457], ["Sc", 0.6655, 0.6594, 0.6862], ["O", 0.8444, 0.6394, 0.7717], ["O", 0.5769, 0.7903, 0.7778], ["O", 0.5354, 0.5188, 0.7819], ["O", 0.4447, 0.4968, 0.8457], ["O", 0.1212, 0.8015, 0.7439], ["O", 0.8936, 0.9871, 0.8614], ["O", 0.0044, 0.0028, 0.6501], ["Ga", 0.8714, 0.2963, 0.764], ["O", 0.6575, 0.1507, 0.8491], ["O", 0.9742, 0.6647, 0.7006], ["Sc", 0.706, 0.8042, 0.8767], ["Sc", 0.9127, 0.7699, 0.7374], ["Ga", 0.3214, 0.8482, 0.9423], ["O", 0.5268, 0.1658, 0.7004], ["Ga", 0.1929, 0.5289, 0.8856], ["O", 0.1674, 0.8423, 0.6489], ["O", 0.3077, 0.3042, 0.6921], ["O", 0.5883, 0.1112, 0.9048], ["O", 0.0444, 0.4737, 0.7561], ["O", 0.367, 0.5945, 0.898], ["Ga", 0.0214, 0.2914, 0.9367], ["O", 0.6629, 0.3185, 0.6521], ["Ga", 0.2699, 0.4285, 0.8279], ["O", 0.9826, 0.1454, 0.6934], ["O", 0.6654, 0.354, 0.9592], ["O", 0.6777, 0.9747, 0.6946], ["O", 0.4173, 0.0263, 0.7512], ["Sc", 0.0611, 0.1144, 0.7807], ["Ga", 0.3901, 0.3232, 0.7801], ["O", 0.3501, 0.7058, 0.9579], ["O", 0.1489, 0.4657, 0.7002], ["Sc", 0.6735, 0.1518, 0.6769], ["O", 0.8891, 0.0101, 0.8043], ["O", 0.9689, 0.9752, 0.9602], ["O", 0.1327, 0.4075, 0.8539], ["Sc", 0.8483, 0.0444, 0.728], ["O", 0.5013, 0.4906, 0.6543], ["O", 0.4937, 0.983, 0.6519], ["O", 0.1487, 0.3209, 0.6511], ["Ga", 0.9109, 0.8943, 0.8298], ["O", 0.1562, 0.8256, 0.9589], ["O", 0.1772, 0.0007, 0.6955], ["Sc", 0.8851, 0.6331, 0.8137], ["O", 0.3071, 0.8334, 0.7945], ["O", 0.8514, 0.8642, 0.9112], ["O", 0.4746, 0.298, 0.7461], ["Ga", 0.4452, 0.4799, 0.885], ["O", 0.3237, 0.6966, 0.7469], ["Ga", 0.1438, 0.396, 0.7379], ["O", 0.5683, 0.0498, 0.7991], ["O", 0.8914, 0.6261, 0.9137], ["Sc", 0.6522, 0.2648, 0.8094], ["O", 0.3595, 0.665, 0.6512], ["Sc", 0.1717, 0.685, 0.7176], ["Sc", 0.1962, 0.6334, 0.786], ["Ga", 0.9963, 0.3255, 0.6734], ["O", 0.6167, 0.8748, 0.906], ["O", 0.9855, 0.4693, 0.6508], ["O", 0.6673, 0.4744, 0.7001], ["O", 0.3546, 0.1959, 0.9587], ["Sc", 0.3462, 0.0207, 0.8078], ["Sc", 0.9818, 0.8207, 0.9369], ["O", 0.8597, 0.182, 0.959], ["Sc", 0.9476, 0.409, 0.837], ["O", 0.2114, 0.0606, 0.7803], ["O", 0.3283, 0.8557, 0.9029], ["O", 0.0745, 0.4636, 0.9204], ["O", 0.8517, 0.8472, 0.695], ["Ga", 0.3231, 0.9749, 0.6707], ["O", 0.8686, 0.3658, 0.8799], ["Ga", 0.6789, 0.2666, 0.8806], ["Sc", 0.5063, 0.7014, 0.9321], ["Sc", 0.1766, 0.846, 0.8707], ["O", 0.6783, 0.6659, 0.7322], ["O", 0.33, 0.5895, 0.8066], ["O", 0.4631, 0.2367, 0.8062], ["Sc", 0.3248, 0.4882, 0.6756], ["O", 0.8335, 0.1476, 0.6494], ["O", 0.3247, 0.3215, 0.9041], ["Ga", 0.8285, 0.9829, 0.6682], ["O", 0.1175, 0.9468, 0.8994], ["Ga", 0.9612, 0.5234, 0.9013], ["O", 0.8434, 0.3159, 0.6951], ["O", 0.0369, 0.5798, 0.8135], ["Ga", 0.3316, 0.3375, 0.9429], ["O", 0.3142, 0.4292, 0.7488], ["O", 0.6095, 0.6169, 0.9031], ["O", 0.8206, 0.6702, 0.9621], ["Ga", 0.4863, 0.8178, 0.6765], ["O", 0.3352, 0.8394, 0.695], ["O", 0.6701, 0.8234, 0.6512], ["Sc", 0.5513, 0.6667, 0.8128], ["O", 0.0003, 0.2212, 0.7521], ["O", 0.9711, 0.9672, 0.7474], ["Ga", 0.01, 0.0257, 0.8927], ["Ga", 0.5747, 0.1893, 0.7405], ["O", 0.7766, 0.442, 0.831], ["O", 0.7178, 0.3375, 0.7643], ["Sc", 0.7198, 0.0389, 0.8208], ["Sc", 0.6951, 0.5271, 0.9314], ["O", 0.1762, 0.3345, 0.9601], ["Sc", 0.8365, 0.4845, 0.6769], ["O", 0.6017, 0.8629, 0.8459], ["O", 0.6093, 0.3577, 0.9031], ["O", 0.9757, 0.1492, 0.9116], ["Sc", 0.0007, 0.8203, 0.672], ["O", 0.4901, 0.5077, 0.9571], ["O", 0.3441, 0.144, 0.6517], ["O", 0.4693, 0.0099, 0.9597], ["O", 0.7457, 0.7194, 0.8327], ["O", 0.0347, 0.8305, 0.8343], ["Sc", 0.233, 0.0035, 0.7402], ["Sc", 0.5063, 0.9523, 0.8764], ["Sc", 0.4762, 0.6292, 0.7466], ["Sc", 0.6597, 0.4903, 0.7506], ["O", 0.351, 0.9665, 0.8502], ["O", 0.8568, 0.2587, 0.8054], ["O", 0.1067, 0.6316, 0.8753], ["Sc", 0.8024, 0.9839, 0.9369], ["Ga", 0.1501, 0.1487, 0.6774], ["O", 0.2269, 0.2868, 0.8022], ["Sc", 0.4702, 0.8921, 0.7686], ["O", 0.8311, 0.6539, 0.6518], ["O", 0.6531, 0.8334, 0.9617]]}, "structure_after_r2scan": {"lattice_angstrom": [[9.567, 5.524, 0.0], [-9.567, 5.524, 0.0], [0.0, 0.0, 45.922]], "sites_fractional": [["Ga", 0.0013, 0.4957, 0.6113], ["Ga", 0.169, 0.831, 0.6093], ["Ga", 0.0043, 0.0001, 0.6095], ["Ga", 0.1655, 0.3304, 0.6108], ["Ga", 0.3368, 0.6662, 0.6118], ["Ga", 0.3385, 0.1623, 0.6113], ["Ga", 0.502, 0.4981, 0.6134], ["Ga", 0.667, 0.8284, 0.6111], ["Ga", 0.502, 0.9961, 0.6107], ["Ga", 0.6685, 0.3311, 0.6119], ["Ga", 0.8325, 0.6621, 0.6113], ["Ga", 0.8353, 0.1638, 0.6095], ["N", 0.1685, 0.663, 0.5974], ["N", 0.337, 0.9974, 0.5962], ["N", 0.1724, 0.1663, 0.5973], ["N", 0.3352, 0.4973, 0.598], ["N", 0.5028, 0.8314, 0.5968], ["N", 0.5022, 0.3328, 0.5979], ["N", 0.6663, 0.6622, 0.5975], ["N", 0.8346, 0.9957, 0.5967], ["N", 0.6675, 0.1644, 0.5972], ["N", 0.8346, 0.4973, 0.5973], ["N", 0.9996, 0.8302, 0.5969], ["N", 0.0009, 0.3302, 0.5962], ["Ga", 0.167, 0.6657, 0.5548], ["Ga", 0.3342, 0.0001, 0.5542], ["Ga", 0.168, 0.1671, 0.5546], ["Ga", 0.3341, 0.4998, 0.5553], ["Ga", 0.5003, 0.8331, 0.5546], ["Ga", 0.5005, 0.3339, 0.5552], ["Ga", 0.6663, 0.6656, 0.555], ["Ga", 0.8331, 0.9991, 0.5544], ["Ga", 0.6664, 0.1666, 0.5547], ["Ga", 0.8334, 0.4995, 0.5549], ["Ga", 0.9994, 0.8325, 0.5545], ["Ga", 0.0003, 0.3333, 0.5542], ["N", 0.0, 0.5, 0.5405], ["N", 0.1667, 0.8333, 0.5405], ["N", 0.0, 0.0, 0.5405], ["N", 0.1667, 0.3333, 0.5405], ["N", 0.3333, 0.6667, 0.5405], ["N", 0.3333, 0.1667, 0.5405], ["N", 0.5, 0.5, 0.5405], ["N", 0.6667, 0.8333, 0.5405], ["N", 0.5, 0.0, 0.5405], ["N", 0.6667, 0.3333, 0.5405], ["N", 0.8333, 0.6667, 0.5405], ["N", 0.8333, 0.1667, 0.5405], ["Ga", 0.0, 0.5, 0.4979], ["Ga", 0.1667, 0.8333, 0.4979], ["Ga", 0.0, 0.0, 0.4979], ["Ga", 0.1667, 0.3333, 0.4979], ["Ga", 0.3333, 0.6667, 0.4979], ["Ga", 0.3333, 0.1667, 0.4979], ["Ga", 0.5, 0.5, 0.4979], ["Ga", 0.6667, 0.8333, 0.4979], ["Ga", 0.5, 0.0, 0.4979], ["Ga", 0.6667, 0.3333, 0.4979], ["Ga", 0.8333, 0.6667, 0.4979], ["Ga", 0.8333, 0.1667, 0.4979], ["N", 0.1667, 0.6667, 0.4839], ["N", 0.3333, 1.0, 0.4839], ["N", 0.1667, 0.1667, 0.4839], ["N", 0.3333, 0.5, 0.4839], ["N", 0.5, 0.8333, 0.4839], ["N", 0.5, 0.3333, 0.4839], ["N", 0.6667, 0.6667, 0.4839], ["N", 0.8333, 1.0, 0.4839], ["N", 0.6667, 0.1667, 0.4839], ["N", 0.8333, 0.5, 0.4839], ["N", 0.0, 0.8333, 0.4839], ["N", 1.0, 0.3333, 0.4839], ["Ga", 0.1667, 0.6667, 0.4413], ["Ga", 0.3333, 1.0, 0.4413], ["Ga", 0.1667, 0.1667, 0.4413], ["Ga", 0.3333, 0.5, 0.4413], ["Ga", 0.5, 0.8333, 0.4413], ["Ga", 0.5, 0.3333, 0.4413], ["Ga", 0.6667, 0.6667, 0.4413], ["Ga", 0.8333, 1.0, 0.4413], ["Ga", 0.6667, 0.1667, 0.4413], ["Ga", 0.8333, 0.5, 0.4413], ["Ga", 0.0, 0.8333, 0.4413], ["Ga", 1.0, 0.3333, 0.4413], ["N", 0.0, 0.5, 0.4274], ["N", 0.1667, 0.8333, 0.4274], ["N", 0.0, 0.0, 0.4274], ["N", 0.1667, 0.3333, 0.4274], ["N", 0.3333, 0.6667, 0.4274], ["N", 0.3333, 0.1667, 0.4274], ["N", 0.5, 0.5, 0.4274], ["N", 0.6667, 0.8333, 0.4274], ["N", 0.5, 0.0, 0.4274], ["N", 0.6667, 0.3333, 0.4274], ["N", 0.8333, 0.6667, 0.4274], ["N", 0.8333, 0.1667, 0.4274], ["Ga", 0.0, 0.5, 0.3848], ["Ga", 0.1667, 0.8333, 0.3848], ["Ga", 0.0, 0.0, 0.3848], ["Ga", 0.1667, 0.3333, 0.3848], ["Ga", 0.3333, 0.6667, 0.3848], ["Ga", 0.3333, 0.1667, 0.3848], ["Ga", 0.5, 0.5, 0.3848], ["Ga", 0.6667, 0.8333, 0.3848], ["Ga", 0.5, 0.0, 0.3848], ["Ga", 0.6667, 0.3333, 0.3848], ["Ga", 0.8333, 0.6667, 0.3848], ["Ga", 0.8333, 0.1667, 0.3848], ["N", 0.1667, 0.6667, 0.3708], ["N", 0.3333, 1.0, 0.3708], ["N", 0.1667, 0.1667, 0.3708], ["N", 0.3333, 0.5, 0.3708], ["N", 0.5, 0.8333, 0.3708], ["N", 0.5, 0.3333, 0.3708], ["N", 0.6667, 0.6667, 0.3708], ["N", 0.8333, 1.0, 0.3708], ["N", 0.6667, 0.1667, 0.3708], ["N", 0.8333, 0.5, 0.3708], ["N", 0.0, 0.8333, 0.3708], ["N", 1.0, 0.3333, 0.3708], ["H", 0.3333, 1.0, 0.3486], ["H", 0.1667, 0.1667, 0.3486], ["H", 0.3333, 0.5, 0.3486], ["H", 0.5, 0.8333, 0.3486], ["H", 0.6667, 0.6667, 0.3486], ["H", 0.6667, 0.1667, 0.3486], ["H", 0.8333, 0.5, 0.3486], ["H", 0.0, 0.8333, 0.3486], ["H", 1.0, 0.3333, 0.3486], ["Ga", 0.9996, 0.5041, 0.0072], ["Ga", 0.1627, 0.837, 0.9995], ["Ga", 0.9952, 0.0002, 0.999], ["Ga", 0.1677, 0.3353, 0.0006], ["Ga", 0.3358, 0.6733, 0.9981], ["Ga", 0.3332, 0.1694, 0.999], ["Ga", 0.5004, 0.5044, 0.9985], ["Ga", 0.6642, 0.8352, 0.0011], ["Ga", 0.496, 0.0019, 0.9994], ["Ga", 0.6651, 0.3376, 0.999], ["Ga", 0.8296, 0.6712, 0.001], ["Ga", 0.8324, 0.1692, 0.999], ["N", 0.1682, 0.671, 0.0135], ["N", 0.3296, 0.0024, 0.0139], ["N", 0.165, 0.1672, 0.0134], ["N", 0.3332, 0.5052, 0.0129], ["N", 0.4974, 0.8376, 0.0143], ["N", 0.4991, 0.3377, 0.0137], ["N", 0.662, 0.6675, 0.0148], ["N", 0.8315, 0.0041, 0.0143], ["N", 0.6657, 0.1699, 0.0127], ["N", 0.8318, 0.5024, 0.0143], ["N", 0.9985, 0.8354, 0.0144], ["N", 0.0004, 0.3361, 0.0138], ["Ga", 0.1695, 0.6695, 0.0569], ["Ga", 0.3331, 0.0009, 0.0562], ["Ga", 0.1666, 0.1657, 0.056], ["Ga", 0.3344, 0.5015, 0.0558], ["Ga", 0.4999, 0.8343, 0.0563], ["Ga", 0.4995, 0.3341, 0.056], ["Ga", 0.6653, 0.6664, 0.0567], ["Ga", 0.8333, 0.0002, 0.0563], ["Ga", 0.6662, 0.1666, 0.0557], ["Ga", 0.831, 0.5001, 0.0573], ["Ga", 0.0002, 0.8341, 0.0564], ["Ga", 0.9999, 0.3316, 0.0572], ["N", 0.0, 0.5, 0.0705], ["N", 0.1667, 0.8333, 0.0705], ["N", 0.0, 0.0, 0.0705], ["N", 0.1667, 0.3333, 0.0705], ["N", 0.3333, 0.6667, 0.0705], ["N", 0.3333, 0.1667, 0.0705], ["N", 0.5, 0.5, 0.0705], ["N", 0.6667, 0.8333, 0.0705], ["N", 0.5, 0.0, 0.0705], ["N", 0.6667, 0.3333, 0.0705], ["N", 0.8333, 0.6667, 0.0705], ["N", 0.8333, 0.1667, 0.0705], ["Ga", 0.0, 0.5, 0.1131], ["Ga", 0.1667, 0.8333, 0.1131], ["Ga", 0.0, 0.0, 0.1131], ["Ga", 0.1667, 0.3333, 0.1131], ["Ga", 0.3333, 0.6667, 0.1131], ["Ga", 0.3333, 0.1667, 0.1131], ["Ga", 0.5, 0.5, 0.1131], ["Ga", 0.6667, 0.8333, 0.1131], ["Ga", 0.5, 0.0, 0.1131], ["Ga", 0.6667, 0.3333, 0.1131], ["Ga", 0.8333, 0.6667, 0.1131], ["Ga", 0.8333, 0.1667, 0.1131], ["N", 0.1667, 0.6667, 0.1271], ["N", 0.3333, 1.0, 0.1271], ["N", 0.1667, 0.1667, 0.1271], ["N", 0.3333, 0.5, 0.1271], ["N", 0.5, 0.8333, 0.1271], ["N", 0.5, 0.3333, 0.1271], ["N", 0.6667, 0.6667, 0.1271], ["N", 0.8333, 1.0, 0.1271], ["N", 0.6667, 0.1667, 0.1271], ["N", 0.8333, 0.5, 0.1271], ["N", 0.0, 0.8333, 0.1271], ["N", 1.0, 0.3333, 0.1271], ["Ga", 0.1667, 0.6667, 0.1697], ["Ga", 0.3333, 1.0, 0.1697], ["Ga", 0.1667, 0.1667, 0.1697], ["Ga", 0.3333, 0.5, 0.1697], ["Ga", 0.5, 0.8333, 0.1697], ["Ga", 0.5, 0.3333, 0.1697], ["Ga", 0.6667, 0.6667, 0.1697], ["Ga", 0.8333, 1.0, 0.1697], ["Ga", 0.6667, 0.1667, 0.1697], ["Ga", 0.8333, 0.5, 0.1697], ["Ga", 0.0, 0.8333, 0.1697], ["Ga", 1.0, 0.3333, 0.1697], ["N", 0.0, 0.5, 0.1836], ["N", 0.1667, 0.8333, 0.1836], ["N", 0.0, 0.0, 0.1836], ["N", 0.1667, 0.3333, 0.1836], ["N", 0.3333, 0.6667, 0.1836], ["N", 0.3333, 0.1667, 0.1836], ["N", 0.5, 0.5, 0.1836], ["N", 0.6667, 0.8333, 0.1836], ["N", 0.5, 0.0, 0.1836], ["N", 0.6667, 0.3333, 0.1836], ["N", 0.8333, 0.6667, 0.1836], ["N", 0.8333, 0.1667, 0.1836], ["Ga", 0.0, 0.5, 0.2262], ["Ga", 0.1667, 0.8333, 0.2262], ["Ga", 0.0, 0.0, 0.2262], ["Ga", 0.1667, 0.3333, 0.2262], ["Ga", 0.3333, 0.6667, 0.2262], ["Ga", 0.3333, 0.1667, 0.2262], ["Ga", 0.5, 0.5, 0.2262], ["Ga", 0.6667, 0.8333, 0.2262], ["Ga", 0.5, 0.0, 0.2262], ["Ga", 0.6667, 0.3333, 0.2262], ["Ga", 0.8333, 0.6667, 0.2262], ["Ga", 0.8333, 0.1667, 0.2262], ["N", 0.1667, 0.6667, 0.2402], ["N", 0.3333, 1.0, 0.2402], ["N", 0.1667, 0.1667, 0.2402], ["N", 0.3333, 0.5, 0.2402], ["N", 0.5, 0.8333, 0.2402], ["N", 0.5, 0.3333, 0.2402], ["N", 0.6667, 0.6667, 0.2402], ["N", 0.8333, 1.0, 0.2402], ["N", 0.6667, 0.1667, 0.2402], ["N", 0.8333, 0.5, 0.2402], ["N", 0.0, 0.8333, 0.2402], ["N", 1.0, 0.3333, 0.2402], ["H", 0.3333, 1.0, 0.2624], ["H", 0.1667, 0.1667, 0.2624], ["H", 0.3333, 0.5, 0.2624], ["H", 0.5, 0.8333, 0.2624], ["H", 0.6667, 0.6667, 0.2624], ["H", 0.6667, 0.1667, 0.2624], ["H", 0.8333, 0.5, 0.2624], ["H", 0.0, 0.8333, 0.2624], ["H", 1.0, 0.3333, 0.2624], ["Sc", 0.4964, 0.3202, 0.6795], ["O", 0.4839, 0.6672, 0.6995], ["Sc", 0.5201, 0.19, 0.9358], ["O", 0.7302, 0.1354, 0.7458], ["Sc", 0.6683, 0.6641, 0.6866], ["O", 0.8459, 0.6451, 0.7722], ["O", 0.5761, 0.7942, 0.7784], ["O", 0.5342, 0.5224, 0.7821], ["O", 0.4431, 0.5008, 0.846], ["O", 0.1252, 0.8151, 0.7431], ["O", 0.891, 0.9843, 0.8621], ["O", 0.0073, 0.0076, 0.6504], ["Ga", 0.8733, 0.3048, 0.7648], ["O", 0.6546, 0.1519, 0.8496], ["O", 0.9796, 0.6696, 0.7005], ["Sc", 0.7034, 0.802, 0.8764], ["Sc", 0.9149, 0.7792, 0.738], ["Ga", 0.3183, 0.8455, 0.9422], ["O", 0.5302, 0.1712, 0.7006], ["Ga", 0.189, 0.5283, 0.8861], ["O", 0.1718, 0.849, 0.6488], ["O", 0.3113, 0.3084, 0.6918], ["O", 0.5859, 0.1089, 0.9054], ["O", 0.0457, 0.4813, 0.7568], ["O", 0.3628, 0.593, 0.8986], ["Ga", 0.0181, 0.2884, 0.9366], ["O", 0.6668, 0.3234, 0.6522], ["Ga", 0.2686, 0.4323, 0.8279], ["O", 0.9855, 0.1505, 0.6938], ["O", 0.6633, 0.3515, 0.9594], ["O", 0.6828, 0.9817, 0.695], ["O", 0.4237, 0.0314, 0.7514], ["Sc", 0.0594, 0.1188, 0.7807], ["Ga", 0.3887, 0.3253, 0.78], ["O", 0.3478, 0.7041, 0.9581], ["O", 0.1513, 0.4708, 0.7005], ["Sc", 0.6767, 0.1572, 0.6769], ["O", 0.8899, 0.0159, 0.8054], ["O", 0.966, 0.9729, 0.9602], ["O", 0.1311, 0.4098, 0.8541], ["Sc", 0.8482, 0.0552, 0.7284], ["O", 0.5044, 0.4954, 0.6544], ["O", 0.4987, 0.9871, 0.6518], ["O", 0.1518, 0.3267, 0.6513], ["Ga", 0.9101, 0.8971, 0.83], ["O", 0.1533, 0.8233, 0.9591], ["O", 0.1809, 0.0079, 0.6953], ["Sc", 0.8838, 0.6355, 0.8143], ["O", 0.3009, 0.8381, 0.7946], ["O", 0.8468, 0.8609, 0.9116], ["O", 0.4761, 0.3009, 0.7464], ["Ga", 0.4407, 0.4796, 0.885], ["O", 0.3229, 0.7005, 0.7477], ["Ga", 0.1452, 0.4037, 0.7384], ["O", 0.5661, 0.052, 0.7998], ["O", 0.8867, 0.6245, 0.9138], ["Sc", 0.6495, 0.2673, 0.8101], ["O", 0.3621, 0.669, 0.6512], ["Sc", 0.1741, 0.6944, 0.718], ["Sc", 0.1937, 0.6374, 0.7868], ["Ga", 0.9997, 0.331, 0.6737], ["O", 0.6143, 0.8732, 0.9063], ["O", 0.9871, 0.4724, 0.6508], ["O", 0.6704, 0.4798, 0.7003], ["O", 0.3527, 0.1948, 0.9588], ["Sc", 0.3421, 0.0247, 0.808], ["Sc", 0.9777, 0.8181, 0.937], ["O", 0.8567, 0.1795, 0.9591], ["Sc", 0.9452, 0.4111, 0.8378], ["O", 0.2146, 0.0709, 0.7787], ["O", 0.3255, 0.8538, 0.903], ["O", 0.0708, 0.4619, 0.9212], ["O", 0.8556, 0.8498, 0.695], ["Ga", 0.3282, 0.9807, 0.6705], ["O", 0.8657, 0.3643, 0.8808], ["Ga", 0.6764, 0.2648, 0.8812], ["Sc", 0.5045, 0.7003, 0.932], ["Sc", 0.1743, 0.8458, 0.8707], ["O", 0.679, 0.6706, 0.7325], ["O", 0.3293, 0.5947, 0.8072], ["O", 0.4609, 0.2399, 0.8069], ["Sc", 0.3273, 0.4934, 0.676], ["O", 0.8365, 0.152, 0.6497], ["O", 0.3219, 0.3202, 0.9041], ["Ga", 0.8323, 0.9877, 0.6689], ["O", 0.1136, 0.9433, 0.9001], ["Ga", 0.9577, 0.522, 0.902], ["O", 0.8463, 0.3205, 0.6953], ["O", 0.0345, 0.5819, 0.8144], ["Ga", 0.3295, 0.3361, 0.9428], ["O", 0.3149, 0.4334, 0.7487], ["O", 0.6061, 0.6152, 0.9032], ["O", 0.8162, 0.6677, 0.9622], ["Ga", 0.4895, 0.8227, 0.6764], ["O", 0.339, 0.8459, 0.695], ["O", 0.6731, 0.8283, 0.6516], ["Sc", 0.5502, 0.6696, 0.8128], ["O", 0.0019, 0.23, 0.7528], ["O", 0.9588, 0.9716, 0.7483], ["Ga", 0.0063, 0.0216, 0.8933], ["Ga", 0.5802, 0.1956, 0.7409], ["O", 0.775, 0.4444, 0.8321], ["O", 0.719, 0.3444, 0.7657], ["Sc", 0.7186, 0.0424, 0.821], ["Sc", 0.6907, 0.5242, 0.9314], ["O", 0.1733, 0.3311, 0.9601], ["Sc", 0.8404, 0.4903, 0.6773], ["O", 0.6003, 0.8655, 0.8464], ["O", 0.6049, 0.3545, 0.9037], ["O", 0.9718, 0.1463, 0.9116], ["Sc", 0.0049, 0.8246, 0.6723], ["O", 0.4881, 0.5055, 0.9572], ["O", 0.3533, 0.1493, 0.6514], ["O", 0.4662, 0.007, 0.9599], ["O", 0.7453, 0.7223, 0.8332], ["O", 0.0352, 0.8351, 0.8347], ["Sc", 0.246, 0.017, 0.7391], ["Sc", 0.5039, 0.9519, 0.8761], ["Sc", 0.4764, 0.6334, 0.7469], ["Sc", 0.6609, 0.4959, 0.751], ["O", 0.349, 0.9672, 0.8506], ["O", 0.8549, 0.2615, 0.806], ["O", 0.1017, 0.6303, 0.8759], ["Sc", 0.7969, 0.9822, 0.9364], ["Ga", 0.1515, 0.1542, 0.6779], ["O", 0.2259, 0.2911, 0.8023], ["Sc", 0.4668, 0.8934, 0.7696], ["O", 0.836, 0.6582, 0.6518], ["O", 0.6509, 0.8318, 0.9618]]}, "definitions": "The barrier for holes is the channel's valence edge less the insulator's, and that for electrons is the insulator's conduction edge less the channel's. By our own rule, the glass's valence edge passes over one filled level for every 20 anions, which in oxides usually puts it 0.2 to 0.7 eV under the highest, and with nitrogen can put it further. Its conduction edge passes over up to as many empty levels that are spread over fewer than ten atoms.", "run_times": ["r²SCAN and HSE06 on the channel's crystal (4 atoms): 11 s on 16 vCPUs (Intel Xeon).", "melt, quench and vibrations of the glass with PET-MAD, 6 runs (115 atoms): 1,354 to 2,599 s each on 4 vCPUs (AMD EPYC, Intel Xeon).", "r²SCAN relaxation of the glass in the DFT code, 6 runs (115 atoms): 100 to 635 s each on 16 vCPUs (AMD EPYC, Intel Xeon).", "levels of the glass in the DFT code, once with HSE06 and twice with dielectric-dependent PBE0, 6 runs (115 atoms): 388 to 642 s each on 16 vCPUs (AMD EPYC).", "melt and quench of the insulator on the channel with PET-MAD, 10 runs (297 atoms): 1,052 to 3,020 s each on 16 vCPUs (AMD EPYC, Intel Xeon).", "r²SCAN relaxation of the stack in the DFT code, 10 runs (387 atoms): 368 to 749 s each on 16 vCPUs (AMD EPYC, Intel Xeon)."]}